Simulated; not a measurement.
{"formula": "Li2BaSnS4", "space_group": "I-42m", "property": "band gap", "method": {"name": "HSE06, without phonons or spin–orbit coupling, but for the values that name the coupling", "program": "dft", "known_error": "In our tests on 150 semiconductors to which it gave 1 to 4 eV, HSE06 missed the measured gap by 0.3 eV on average, and was up to about 1 eV too narrow in ionic ones."}, "notes": ["The change that spin–orbit coupling makes to the gap is from HSE06 made self-consistent with it.", "Coordinates of k are in the reciprocal axes of the conventional cell."], "values": {"band_gap_eV": 3.58, "gap_type": "direct", "valence_top_at": "zone-boundary point k = (0, 0, 1)", "conduction_bottom_at": "zone-boundary point k = (0, 0, 1)", "least_direct_gap_eV": 3.58, "band_gap_with_spin_orbit_eV": 3.59, "least_direct_gap_with_spin_orbit_eV": 3.59}, "measured": ["Measured: band gap 3.07 eV (tetragonal).", "Measured: band gap 3.07 eV (powder)."], "structure": {"cell": {"a": 6.8, "c": 8.296}, "sites": [["Li", "4d", 0, 0.5, 0.25], ["Ba", "2a", 0, 0, 0], ["Sn", "2b", 0, 0, 0.5], ["S", "8i", 0.2023, 0.2023, 0.3309]], "relaxed_in": "r²SCAN", "starting_structure": "a calculated one, made by putting other elements into a structure from the Materials Project or the Crystallography Open Database and relaxing it with the learned potential PET-OMat"}, "ground_state": {"method": "r²SCAN", "program": "dft", "energy_above_hull_meV_per_atom": 0, "band_gap_eV": 2.93, "band_gap_with_spin_orbit_eV": 2.93, "magnetic_order": "none"}, "run_times": {"this_property": ["HSE06 single point with band energies (8 atoms, 75 k-points, bands at 6 k-points): 18 s on 16 vCPUs (Intel Xeon 6975P-C).", "HSE06 single point with band energies (8 atoms, 3×3×3 k-mesh, bands at 1 k-point): 7 s on 16 vCPUs (AMD EPYC).", "HSE06+SOC single point with band energies (8 atoms, 3×3×3 k-mesh, bands at 1 k-point): 29 s on 16 vCPUs (AMD EPYC).", "Together these used 14 vCPU-minutes."]}}